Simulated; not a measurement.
{"formula": "Sc4PdAgGa2", "space_group": "R-3m", "property": "relaxed structure and formation energy", "method": {"name": "r²SCAN", "program": "dft", "known_error": "On alloys and other crystals with few anions or none in our tests, it missed measured formation enthalpies by 0.05 eV per atom and volumes by 1.5% on average. Its competing phases and elements may have used any of our builds. Put on one zero, their energies agreed within 0.13 meV per atom in nine of ten, but about one magnetic run in fifty ended in another state."}, "notes": ["A learned potential took the relaxation's first steps, and DFT finished it. No distortion of lower symmetry was looked for, except any that an order of spins or orbitals brings, so the crystal may be unstable against one.", "The hull is built from a list of measured and predicted phases of these elements, in the same method. Most of those were relaxed by a learned potential and then loosely by DFT, which in a few left the potential's cell as it was.", "In our tests the cohesive energies of 22 transition metals missed by 0.4 eV per atom on average, and a compound carries its elements' errors in proportion.", "The states at the Fermi level are averaged over about 0.1 eV.", "A label such as Sc1 counts that element's sites, in the structure's order.", "The formation energy is relative to hcp Sc (ferromagnetic in r²SCAN, unlike the real metal; the moments lower that metal by about 40 meV per Sc atom), fcc Pd (ferromagnetic in r²SCAN, unlike the real metal; the moments lower that metal by about 10 meV per Pd atom), fcc Ag and α-Ga.", "Our list of phases has no other structure of this formula, so none was compared."], "values": {"formation_energy_eV_per_atom": -0.639, "energy_above_hull_meV_per_atom": 14, "cohesive_energy_eV_per_atom": 4.23, "band_gap_eV": 0.0, "states_at_fermi_level_per_eV_per_atom": 0.51, "unenhanced_sommerfeld_coefficient_mJ_per_K2_per_mol_of_atoms": 1.19, "density_g_per_cm3": 5.86, "volume_Å3_per_atom": 18.9, "magnetic_order": "none", "dimensions_of_bonding": 3, "is_polar": false, "nearest_neighbours_Å": {"Sc–Pd": 2.83, "Sc–Ga": 2.87, "Sc–Ag": 2.93}, "neighbours": {"Sc1": "1 Pd at 2.83 Å, 4 Ga (3 at 2.87 and 1 at 2.92 Å), 3 Ag at 2.93 Å and 6 Sc (3 at 3.35 and 3 at 3.44 Å)", "Sc2": "3 Pd at 2.89 Å, 4 Ga (1 at 2.90 and 3 at 2.95 Å), 1 Ag at 2.96 Å and 6 Sc (3 at 3.29 and 3 at 3.35 Å)", "Pd": "8 Sc (2 at 2.83 and 6 at 2.89 Å) and 6 Ga at 3.39 Å", "Ag": "8 Sc (6 at 2.93 and 2 at 2.96 Å) and 6 Ga at 3.33 Å", "Ga": "8 Sc at 2.87 to 2.95 Å, 3 Ag at 3.33 Å and 3 Pd at 3.39 Å"}, "lowest_mixture_of_other_formulas": [{"formula": "Sc4Pd3Ga", "space_group": "R-3m", "share_of_atoms": 0.333, "formation_energy_eV_per_atom": -0.851, "structure_is_from": "Alexandria"}, {"formula": "Sc3Ga2", "space_group": "I4/mcm", "share_of_atoms": 0.312, "formation_energy_eV_per_atom": -0.643, "structure_is_from": "the Materials Project"}, {"formula": "ScAg2", "space_group": "I4/mmm", "share_of_atoms": 0.188, "formation_energy_eV_per_atom": -0.292, "structure_is_from": "the Materials Project"}, {"formula": "ScGa", "space_group": "Cmcm", "share_of_atoms": 0.167, "formation_energy_eV_per_atom": -0.683, "structure_is_from": "the Materials Project"}], "energy_above_that_mixture_meV_per_atom": 14}, "structure": {"cell": {"a": 4.75, "c": 23.225}, "sites": [["Sc", "6c", 0, 0, 0.1221], ["Sc", "6c", 0, 0, 0.3726], ["Pd", "3a", 0, 0, 0], ["Ag", "3b", 0, 0, 0.5], ["Ga", "6c", 0, 0, 0.2477]], "relaxed_in": "r²SCAN", "before_relaxation": {"source": "a calculated one from the Alexandria database", "space_group": "R-3m", "cell": {"a": 4.77, "c": 23.354}, "sites": [["Sc", "6c", 0, 0, 0.1221], ["Sc", "6c", 0, 0, 0.3725], ["Pd", "3a", 0, 0, 0], ["Ag", "3b", 0, 0, 0.5], ["Ga", "6c", 0, 0, 0.2476]]}}, "notes_on_the_results": {"notes": ["No lower state came from starting with parallel or opposed spins."]}, "run_times": {"relaxation_and_ground_state": ["The learned potential PET-MAD, first guess at the structure, which DFT may not use (8 atoms): 17 s on 4 vCPUs (AMD EPYC).", "r²SCAN single point, 9 runs (8 atoms): from 5 s (256 k-points, light settings) to 17 s (784 k-points) on 4 vCPUs (AMD EPYC), summing to 1.8 min.", "r²SCAN single point, 2 runs (16 atoms, 128 k-points, spin-polarised, light settings): 10 to 12 s each on 16 vCPUs (AMD EPYC).", "r²SCAN relaxation (8 atoms, 256 k-points, 5 steps): 19 s on 4 vCPUs (AMD EPYC).", "r²SCAN single point with band energies (8 atoms, 338 k-points, bands at 154 k-points): 10 s on 16 vCPUs (AMD EPYC).", "Together these used 18 vCPU-minutes."]}}